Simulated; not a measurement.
{"formula": "RhSn", "space_group": "P2_13", "property": "optical response and colour of a metal", "method": {"name": "r²SCAN", "program": "dft", "known_error": "In our tests on 21 metals, its reflectance near 633 nm missed the measured one by 4 percentage points in the median, but by 19 to 28 in copper, TiN and AuAl₂, and in an earlier test by 38 in VN."}, "notes": ["The spectrum is that of independent particles, without local fields or spin–orbit coupling. The free electrons' damping isn't calculated, but taken as 0.1 eV. The transitions between bands are smeared by 0.1 eV, and their lifetimes, which would smooth peaks and dips, are left out.", "A reflectance is a flat surface's at normal incidence, and the colour is that of its mirror reflection in daylight. They and ε are means over polarisations. The film is free-standing and has that mean ε, and the sunlight is AM1.5G. The sphere is far smaller than the wavelength, and a value for a range is a mean over photon energy.", "The lowest plasmon is taken as the first energy at which ε₁ rises through zero with an ε₂ under 2, or under 5 if that zero is sharp. The strongest peak of energy loss can lie far higher. Over 8 eV ε₁ often grazes zero, so the plasmon can be many eV wide, and another zero could have counted. Its energy hasn't been tested against measurement.", "The remaining notes are on the crystal's structure and ground state.", "A real form can lie above another if it is made at high pressure or temperature. DFT can also misrank two forms, as r²SCAN puts rutile above anatase, and hcp Co above bcc."], "caution": "The crystal's structure or ground state is in some doubt; see the notes after the results.", "structure": {"cell": {"a": 5.154}, "sites": [["Rh", "4a", 0.1055, 0.1055, 0.1055], ["Sn", "4a", 0.4101, 0.4101, 0.4101]], "relaxed_in": "r²SCAN", "starting_structure": "a measured one from the Crystallography Open Database"}, "values": {"unscreened_plasma_energy_of_free_electrons_eV": 1.89, "lowest_plasmon_eV": 16.26, "interband_onset_eV": null, "reflectance_percent": {"450 nm": 47, "550 nm": 54, "633 nm": 50, "650 nm": 51}, "permittivity_at_633_nm": {"ε1": 11, "ε2": 22}, "interband_ε2": {"0.5 eV": 20, "0.75 eV": 50, "1 eV": 29, "1.25 eV": 16, "1.5 eV": 17, "2 eV": 22, "3 eV": 13, "5 eV": 15}, "colour_CIELAB": {"L*": 78, "a*": -4, "b*": 7, "C*": 8}, "sunlight_absorbed_by_an_opaque_piece_percent": 49, "daylight_through_a_10_nm_film_percent": 19, "absorption_of_a_small_sphere_in_water_um2_per_um3": {"400 to 700 nm": 13, "700 to 1350 nm": 4.3}, "mean_interband_ε2_from_800_to_2500_nm": 29}, "ground_state": {"method": "r²SCAN", "program": "dft", "energy_above_hull_meV_per_atom": 27, "magnetic_order": "none"}, "notes_on_the_results": {"notes": ["The mean ε₁ first rises through zero at 0.28 eV, but with an ε₂ of 32 that is too damped to count as a plasmon. The lowest zero that is sharp, or has little loss, is the plasmon at 16.26 eV.", "Up to 8 eV, the mean ε₂ of the transitions between bands has local peaks of 50 at 0.8 eV, 25 at 2.2 eV and 15 at 5.0 eV. It is already over 1 at 0.3 eV, the lowest energy that is looked at, so no onset is given. A clear window, in which it stays under 1 just above the plasmon, is looked for only where the plasmon lies under 5 eV.", "The absorption of a small sphere of it in water has no strong, clear peak between 0.5 and 5 eV, but rises to 32 μm² per μm³ by 5 eV. The sphere's plasmon needs ε₁ near −3.5 and a small ε₂.", "The remaining notes are on the crystal's structure and ground state.", "The crystal lies 27 meV per atom above another structure of this formula, one built by analogy with a form of RhGe, in space group Pnma."]}, "run_times": {"this_property": ["r²SCAN single point with independent-particle optics (8 atoms, 432 k-points, 61 empty bands): 5.1 min on 4 vCPUs (AMD EPYC)."]}}